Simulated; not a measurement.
{"material": "amorphous Be₀.₉Si₀.₁O₁.₁ on 4H-SiC", "family": "amorphous insulators on GaN and silicon carbide", "design": {"channel": "4H-SiC", "host": "Be", "guest": "Si", "share": 0.1, "nitrogen": 0}, "what": "band alignment of amorphous Be₀.₉Si₀.₁O₁.₁ on 4H-SiC(0001)", "method": "The line-up is the mean of 10 stacks in r²SCAN, and the insulator's edges are the median of 6 vibrating cells in dielectric-dependent PBE0. All were quenched with the learned potential PET-MAD. The channel's edges are HSE06's, with spin–orbit coupling. The code is our DFT code, but for the channel's lattice and spin–orbit shift and the permittivity, which are VASP's. The interfaces are abrupt, with no interlayer. A stack has a gap if r²SCAN gives it over 0.3 eV at its one k-point. The others are averaged in, and the barriers are unsound if they are the majority. The optical permittivity is from r²SCAN in VASP.", "check_against_measurements": {"summary": "Barriers for holes were compared with 18 photoemission values from three groups, mostly of simple oxides on GaN. A change of insulator within one group's values was 0.63 eV off, against 1.03 eV for predicting no change, but among the metal oxides alone it was hardly better than predicting no change. Barriers for electrons failed the same check (1.6 eV off, no better than no change), and oxynitrides, the interface's own dipole and the other properties are unchecked.", "properties": {"barrier for holes": {"bar": "missed, with an error in a change of 0.63 eV, where 0.5 was allowed and predicting no change gives 1.03", "least_change_taken_as_resolved": "0.65 eV"}}, "failed": {"barrier for electrons": "an error in a change of 1.63 eV, against a bar of 0.50 and 1.60 for predicting no change"}}, "known_limit": "Against 12 measured cases on GaN and SiC, ten of this method's conduction edges were within about 0.8 eV, as often high as low. MgO's was about 3 eV too low, and that of an oxide of Al and Ti 1.5 eV too high. So a change in the barrier for electrons between insulators was no better than predicting none.", "caveats": ["By our own rule, a cell is partly crystallised if its cations' strongest Bragg peak is over half a perfect crystal's. Glassy ones have 0.15 to 0.4 of it, and some lie between.", "The hybrid's gaps of these glasses can miss those of real films by about 2 eV either way. Silica's is 9.9 eV against a measured 8.9 (Afanas'ev and Stesmans, 2000), and MgO's barriers on GaN are 2.3 eV for holes and 0.1 for electrons, against a measured 1.2 and 2.8 (Supardan and colleagues, 2019)."], "percent_of_stacks_with_a_gap": 100.0, "channel_gap_ev": 3.137, "values": {"electron_barrier_ev": 2.287, "hole_barrier_ev": 3.059, "insulator_gap_ev": 8.483, "density_g_cm3": 2.351, "optical_permittivity": 2.562}, "standard_errors_of_sampling": {"electron_barrier_ev": 0.113, "hole_barrier_ev": 0.129, "insulator_gap_ev": 0.087, "density_g_cm3": 0.03, "optical_permittivity": 0.021}, "partly_crystallised_but_counted_with_the_rest": {"stacks": "0 of 10", "cells_of_the_glass": "0 of 6"}, "definitions": "The barrier for holes is the channel's valence edge less the insulator's, and that for electrons is the insulator's conduction edge less the channel's. By our own rule, the glass's valence edge passes over one filled level for every 20 anions, which in oxides usually puts it 0.2 to 0.7 eV under the highest, and with nitrogen can put it further. Its conduction edge passes over up to as many empty levels that are spread over fewer than ten atoms.", "run_times": ["r²SCAN and HSE06 on the channel's crystal in our DFT code (8 atoms): 8 s on 16 vCPUs (Intel Xeon).", "melt, quench and vibrations of the glass with PET-MAD, 6 runs (145 atoms): 2,583 to 5,007 s each on 4 vCPUs (AMD EPYC).", "r²SCAN relaxation of the glass in our DFT code, 6 runs (145 atoms): 66 to 202 s each on 16 vCPUs (AMD EPYC).", "levels of the glass in our DFT code, once with HSE06 and twice with dielectric-dependent PBE0, 6 runs (145 atoms): 202 to 421 s each on 16 vCPUs (AMD EPYC, Intel Xeon).", "melt and quench of the insulator on the channel with PET-MAD, 10 runs (316 atoms): 1,033 to 3,113 s each on 16 vCPUs (AMD EPYC, Intel Xeon).", "r²SCAN relaxation of the stack in our DFT code, 10 runs (412 atoms): 125 to 394 s each on 16 vCPUs (AMD EPYC, Intel Xeon)."]}